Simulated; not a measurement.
{"material": "amorphous SiO₂/largely crystalline HfO₂ with an oxide layer of 50% B and 50% Sc", "family": "dipole layers between amorphous silica and largely crystalline hafnia", "design": {"dopant": "B", "codopant": "Sc", "share": 50}, "added_cations_1e14_per_cm2": {"B": 3.63, "Sc": 3.63}, "method": "Learned potentials made this structure. NEP89 quenched the two films, and PET-MAD relaxed them, and then, with every mass set to 25 u, melted the middle of the stack at 5000 K, held it at 3200 K for 4.5 ps, cooled it to 1400 K in 9 ps and then to 100 K, and relaxed it. r²SCAN at 500 eV (PAW, Γ point, dipole correction) then relaxed it for up to 12 steps, towards 0.12 eV/Å. Atoms tagged 0 stayed where the potentials put them, and those tagged 2 moved as one body. The undoped stacks' and crystalline oxides' values were calculated beforehand in the DFT code, with the same PAW files. A threshold shift is the vacuum step of a blank, which is the same stack with a layer of HfO₂, less this stack's.", "check_against_measurements": "This method missed its check: for six elements, differences between mean shifts were 0.32 V off, where 0.25 was allowed and predicting no change gives 0.44. That supports a large change's direction, and not its size. The other quantities are unchecked. No measured shift was compared for B. Measured with Sc alone, in other stacks: −0.05 V for a whole film of its oxide, with fixed charge taken out (Adachi et al., ECS Transactions 11(4), 157, 2007).", "limits": "There is no silicon channel, gate metal or fixed charge, and the layer was put at the interface by hand. The potentials have no explicit long-range electrostatics. PET-MAD's energies favour large dipoles more than r²SCAN's do, so it probably exaggerates differences between layers. The slab's free faces can set its gap. The melt's height is fixed by an assumed volume for each oxide, which the added thickness mostly repeats.", "note": "This is one small glass. Its step scatters from glass to glass by 0.6 to 1.2 V, depending on the layer, so only the mean of many is a prediction. A state's shares are as the DFT code divides it among the atoms, and another division would give other shares.", "zero_of_the_shifts": "The blank only adds HfO₂ to HfO₂, which should shift nothing, yet its vacuum step lies 0.26 ± 0.05 V from that of the stack with no layer, for an unknown cause. So the zero of these shifts is unsure by about that much, and those from the blank were mostly more negative than the measured ones. This layer's mean shift is negative from the blank and positive from the stack with no layer, so the calculation doesn't show which way it moves a threshold.", "threshold_shift_of_all_cells_V": {"mean": -0.208, "standard_error": 0.075, "cells": 126, "mean_from_the_stack_with_no_layer": 0.061}, "r2SCAN": {"vacuum_step_hafnia_less_silica_eV": -1.747, "slab_gap_eV": 4.194, "highest_filled_state_shares": {"O": 0.94, "Si": 0.01, "Hf": 0.01, "B": 0.01, "Sc": 0.02}, "lowest_empty_state_shares": {"O": 0.4, "Si": 0.0, "Hf": 0.59, "B": 0.0, "Sc": 0.01}, "threshold_shift_V": 0.518, "largest_force_left_eV_per_angstrom": 0.092, "dopants": {"B": {"effective_coordination_number": 2.96, "oxygen_bond_angstrom": 1.374, "share_of_its_oxygens_on_Si": 0.25, "share_of_its_oxygens_on_Hf": 0.58}, "Sc": {"effective_coordination_number": 4.89, "oxygen_bond_angstrom": 2.086, "share_of_its_oxygens_on_Si": 0.17, "share_of_its_oxygens_on_Hf": 0.72}}, "Si_O_Si_bridges": 43, "oxygens_on_one_Si": 10, "O_O_bonds": 0}, "structure_from_the_learned_potentials": {"cell_angstrom": [10.5, 10.5, 29.0], "elements": "O Si O O Si Si O O O O O Si O Si O Si O O Si O O O O Si Si O Si O Si O Si O O O Si Si O O Si O O O Si O Si O Si Si Si O O O Si Si O O O Si O O O O O O O Si O O O O O O O O O Hf Hf O O O O O O O O Hf O O O O O O O Hf O O O O O O Hf Hf O O O O Hf O Hf Hf O O O Hf Hf O O O O Hf O O O Hf O Hf O O O Hf Hf Hf O Hf O Hf O Hf Hf Hf Hf O O Hf O B O O Sc Sc O Sc O B B O O O B O O O Sc O", "tags": "10000011001001100010110110111100101010111001000100110000111000100000101021221112222212211222121221111221111112211112122111212222222222111122111111111111111111111111", "positions_angstrom": [[8.451, 9.403, 9.765], [5.124, 1.172, 6.369], [5.323, 3.706, 8.707], [8.865, 1.651, 6.072], [7.66, 2.62, 6.591], [10.136, 1.412, 7.042], [7.746, 1.369, 12.446], [3.403, 0.946, 10.667], [8.237, 4.099, 6.338], [4.528, 6.225, 8.713], [0.283, 8.043, 12.805], [8.641, 9.618, 8.199], [7.549, 8.554, 5.347], [3.62, 0.32, 12.166], [2.343, 0.533, 13.126], [0.167, 6.698, 8.733], [8.772, 8.165, 7.497], [3.753, 8.69, 9.174], [2.116, 0.503, 9.783], [9.89, 0.076, 7.92], [10.345, 3.928, 10.514], [5.027, 0.963, 12.686], [0.75, 8.021, 7.937], [9.759, 7.192, 11.778], [2.979, 8.559, 10.614], [2.434, 0.303, 8.233], [7.344, 8.673, 10.701], [8.25, 7.803, 11.735], [2.978, 5.482, 11.318], [3.248, 4.471, 10.086], [5.025, 7.752, 8.758], [9.002, 6.321, 5.528], [6.123, 1.786, 10.421], [10.246, 2.674, 8.071], [9.542, 9.131, 16.206], [6.013, 2.256, 8.904], [10.038, 7.657, 15.697], [3.163, 4.462, 7.31], [10.243, 2.512, 9.735], [1.637, 5.047, 12.077], [6.528, 9.824, 11.447], [3.552, 1.296, 5.989], [1.809, 5.321, 7.007], [3.762, 9.191, 11.896], [9.44, 5.14, 6.557], [1.423, 5.681, 8.56], [2.34, 0.419, 6.623], [0.156, 4.405, 12.048], [8.935, 7.883, 5.888], [7.305, 10.165, 7.474], [1.675, 9.537, 10.413], [9.945, 0.469, 12.317], [4.047, 4.688, 8.702], [1.264, 8.144, 6.388], [5.156, 1.198, 8.007], [0.493, 4.634, 6.287], [6.261, 7.84, 9.83], [6.364, 0.904, 11.754], [9.023, 1.744, 10.492], [9.471, 5.82, 8.034], [0.996, 1.225, 6.217], [10.416, 8.448, 5.484], [9.683, 5.69, 12.388], [2.024, 6.709, 6.141], [6.22, 2.295, 5.879], [6.49, 9.203, 6.426], [7.465, 2.416, 8.195], [5.609, 8.139, 7.282], [10.313, 7.106, 10.248], [2.268, 9.375, 6.1], [1.05, 1.644, 10.046], [5.518, 10.246, 5.692], [4.347, 5.0, 23.603], [2.43, 3.573, 16.192], [6.832, 10.248, 21.835], [8.307, 3.249, 23.222], [6.634, 4.721, 18.0], [8.34, 5.943, 18.35], [9.999, 10.228, 15.1], [1.582, 3.245, 21.836], [4.35, 8.497, 23.599], [6.829, 3.25, 21.84], [9.554, 3.257, 21.635], [4.35, 1.498, 23.6], [2.94, 5.289, 19.415], [5.717, 5.0, 22.13], [4.307, 10.251, 21.642], [2.237, 2.937, 18.878], [7.791, 0.248, 18.765], [1.582, 6.745, 21.838], [1.907, 1.493, 23.65], [9.602, 1.501, 23.588], [4.128, 1.151, 15.526], [0.468, 4.996, 22.121], [7.458, 5.328, 16.124], [7.161, 8.5, 23.651], [1.906, 4.993, 23.651], [8.33, 8.371, 19.537], [5.5, 6.779, 17.754], [4.865, 1.524, 19.896], [0.665, 9.984, 13.501], [0.472, 8.495, 22.119], [4.303, 6.751, 21.644], [5.554, 5.046, 19.919], [0.363, 8.504, 19.97], [2.583, 10.038, 17.748], [3.66, 9.846, 16.08], [7.758, 3.39, 18.914], [1.766, 4.569, 17.822], [0.472, 1.495, 22.118], [7.162, 1.498, 23.65], [4.718, 8.107, 15.862], [0.533, 6.584, 18.024], [9.477, 10.144, 19.487], [6.858, 9.104, 18.22], [1.907, 8.497, 23.65], [6.58, 3.216, 16.169], [6.831, 6.748, 21.84], [1.584, 10.246, 21.833], [4.007, 3.32, 19.587], [10.332, 9.474, 17.658], [4.582, 4.377, 14.449], [9.6, 5.001, 23.596], [9.632, 3.254, 19.393], [9.602, 8.497, 23.591], [8.308, 6.747, 23.223], [4.302, 3.254, 21.645], [9.555, 6.75, 21.634], [7.16, 4.998, 23.653], [3.052, 3.244, 23.229], [8.308, 10.247, 23.22], [5.719, 1.498, 22.128], [9.558, 10.249, 21.634], [3.054, 10.245, 23.226], [5.558, 8.546, 19.928], [4.428, 3.062, 15.868], [3.201, 7.101, 17.443], [4.263, 6.781, 19.521], [3.054, 6.745, 23.229], [5.72, 8.499, 22.128], [1.627, 8.358, 18.29], [8.881, 3.667, 15.361], [0.036, 4.953, 20.044], [9.62, 6.788, 19.556], [4.735, 3.816, 17.759], [4.495, 7.3, 16.892], [3.066, 6.221, 14.26], [0.622, 5.369, 15.452], [9.451, 5.838, 16.497], [4.146, 10.152, 19.455], [2.032, 8.986, 14.991], [1.367, 7.064, 14.544], [10.383, 1.452, 19.889], [7.631, 3.984, 15.74], [3.95, 5.347, 13.729], [7.977, 8.974, 16.574], [0.126, 3.309, 13.208], [4.201, 5.366, 12.357], [8.951, 1.202, 11.769], [2.968, 8.366, 19.747], [10.403, 3.833, 17.585], [5.128, 9.969, 17.698], [0.351, 3.47, 15.146], [2.695, 7.014, 10.865]]}, "structure_after_r2SCAN": {"cell_angstrom": [10.5, 10.5, 29.0], "elements": "O Si O O Si Si O O O O O Si O Si O Si O O Si O O O O Si Si O Si O Si O Si O O O Si Si O O Si O O O Si O Si O Si Si Si O O O Si Si O O O Si O O O O O O O Si O O O O O O O O O Hf Hf O O O O O O O O Hf O O O O O O O Hf O O O O O O Hf Hf O O O O Hf O Hf Hf O O O Hf Hf O O O O Hf O O O Hf O Hf O O O Hf Hf Hf O Hf O Hf O Hf Hf Hf Hf O O Hf O B O O Sc Sc O Sc O B B O O O B O O O Sc O", "tags": "10000011001001100010110110111100101010111001000100110000111000100000101021221112222212211222121221111221111112211112122111212222222222111122111111111111111111111111", "positions_angstrom": [[8.427, 9.409, 9.765], [5.124, 1.172, 6.369], [5.323, 3.706, 8.707], [8.865, 1.651, 6.072], [7.66, 2.62, 6.591], [10.136, 1.412, 7.042], [7.715, 1.362, 12.418], [3.372, 0.934, 10.673], [8.237, 4.099, 6.338], [4.528, 6.225, 8.713], [0.209, 7.985, 12.727], [8.641, 9.618, 8.199], [7.549, 8.554, 5.347], [3.572, 0.294, 12.166], [2.262, 0.462, 13.099], [0.167, 6.698, 8.733], [8.772, 8.165, 7.497], [3.753, 8.69, 9.174], [2.09, 0.507, 9.778], [9.89, 0.076, 7.92], [10.323, 3.966, 10.428], [4.978, 0.952, 12.679], [0.75, 8.021, 7.937], [9.677, 7.151, 11.731], [2.947, 8.554, 10.59], [2.434, 0.303, 8.233], [7.312, 8.676, 10.691], [8.182, 7.768, 11.719], [2.918, 5.498, 11.279], [3.233, 4.467, 10.078], [5.025, 7.752, 8.758], [9.002, 6.321, 5.528], [6.094, 1.78, 10.418], [10.246, 2.674, 8.071], [9.225, 9.01, 15.962], [6.013, 2.256, 8.904], [9.735, 7.53, 15.47], [3.163, 4.462, 7.31], [10.228, 2.518, 9.716], [1.585, 5.032, 12.052], [6.485, 9.818, 11.434], [3.552, 1.296, 5.989], [1.809, 5.321, 7.007], [3.725, 9.167, 11.885], [9.44, 5.14, 6.557], [1.423, 5.681, 8.56], [2.34, 0.419, 6.623], [0.108, 4.385, 11.97], [8.935, 7.883, 5.888], [7.305, 10.165, 7.474], [1.646, 9.537, 10.392], [9.885, 0.407, 12.206], [4.047, 4.688, 8.702], [1.264, 8.144, 6.388], [5.156, 1.198, 8.007], [0.493, 4.634, 6.287], [6.253, 7.824, 9.821], [6.322, 0.894, 11.75], [8.99, 1.782, 10.462], [9.471, 5.82, 8.034], [0.996, 1.225, 6.217], [10.416, 8.448, 5.484], [9.631, 5.653, 12.357], [2.024, 6.709, 6.141], [6.22, 2.295, 5.879], [6.49, 9.203, 6.426], [7.465, 2.416, 8.195], [5.609, 8.139, 7.282], [10.262, 7.096, 10.227], [2.268, 9.375, 6.1], [1.034, 1.656, 10.048], [5.518, 10.246, 5.692], [3.862, 4.842, 23.361], [2.102, 3.339, 15.94], [6.347, 10.09, 21.593], [7.822, 3.091, 22.98], [6.279, 4.576, 17.718], [7.988, 5.805, 18.064], [9.743, 10.123, 14.902], [1.097, 3.088, 21.594], [3.864, 8.34, 23.358], [6.344, 3.092, 21.598], [9.069, 3.099, 21.393], [3.865, 1.341, 23.358], [2.563, 5.163, 19.058], [5.232, 4.842, 21.888], [3.822, 10.093, 21.401], [1.868, 2.791, 18.62], [7.403, 0.081, 18.496], [1.097, 6.588, 21.597], [1.422, 1.336, 23.408], [9.117, 1.343, 23.346], [3.881, 0.974, 15.34], [-0.017, 4.838, 21.88], [7.114, 5.218, 15.843], [6.676, 8.342, 23.409], [1.422, 4.835, 23.41], [7.929, 8.208, 19.269], [5.152, 6.588, 17.508], [4.467, 1.375, 19.683], [0.556, 9.9, 13.406], [-0.014, 8.337, 21.877], [3.818, 6.593, 21.402], [5.131, 4.892, 19.681], [-0.054, 8.358, 19.728], [2.241, 9.938, 17.592], [3.393, 9.714, 15.947], [7.379, 3.268, 18.684], [1.389, 4.414, 17.532], [-0.013, 1.337, 21.876], [6.677, 1.34, 23.408], [4.53, 8.026, 15.657], [0.179, 6.441, 17.8], [9.071, 9.989, 19.246], [6.502, 8.926, 17.945], [1.422, 8.339, 23.408], [6.295, 3.09, 15.937], [6.346, 6.59, 21.598], [1.099, 10.088, 21.591], [3.629, 3.169, 19.333], [9.978, 9.352, 17.429], [4.348, 4.266, 14.32], [9.115, 4.843, 23.354], [9.24, 3.098, 19.151], [9.117, 8.339, 23.349], [7.823, 6.589, 22.981], [3.817, 3.096, 21.403], [9.07, 6.592, 21.392], [6.675, 4.84, 23.411], [2.568, 3.087, 22.987], [7.823, 10.089, 22.978], [5.234, 1.34, 21.886], [9.073, 10.091, 21.392], [2.569, 10.087, 22.984], [5.141, 8.378, 19.683], [4.118, 2.888, 15.652], [2.895, 7.101, 17.175], [3.882, 6.64, 19.27], [2.569, 6.587, 22.987], [5.235, 8.341, 21.886], [1.261, 8.245, 18.052], [8.582, 3.595, 15.085], [-0.388, 4.798, 19.806], [9.245, 6.633, 19.306], [4.406, 3.624, 17.515], [4.205, 7.194, 16.64], [2.896, 6.159, 14.257], [0.4, 5.212, 15.394], [9.104, 5.718, 16.238], [3.734, 9.995, 19.244], [1.754, 8.846, 14.914], [1.147, 6.914, 14.45], [9.967, 1.291, 19.659], [7.32, 3.881, 15.472], [3.79, 5.326, 13.679], [7.656, 8.843, 16.312], [0.025, 3.227, 13.059], [4.123, 5.473, 12.338], [8.906, 1.195, 11.715], [2.544, 8.191, 19.543], [10.036, 3.638, 17.348], [4.778, 9.848, 17.529], [0.063, 3.295, 15.0], [2.603, 7.018, 10.816]]}, "run_times": ["melt and quench of 2 cells with the learned potential PET-MAD, 64 runs (164 atoms): 2,344 to 6,112 s each on 4 vCPUs (AMD EPYC, Intel Xeon).", "r²SCAN relaxation, 128 runs (164 atoms): 100 to 1,274 s each on 16 vCPUs (AMD EPYC, Intel Xeon).", "HSE06 single point, 4 runs (164 atoms): 484 to 896 s each on 16 vCPUs (AMD EPYC, Intel Xeon)."]}